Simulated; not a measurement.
{"formula": "CeO2", "space_group": "Fm-3m", "property": "the gap and the moments in a hybrid functional", "method": {"name": "a hybrid functional, starting from the crystal as relaxed in r²SCAN", "program": "dft", "settings": {"hybrid": "r2SCANh"}, "run_in": "r²SCANh", "as_run": ["The DFT code calculated the crystal as relaxed in r²SCAN, with no atom moved, in r²SCANh, which has 10% exact exchange at every range, with the rest of exchange and correlation from r²SCAN."], "in_general": "Bands and any moments are made self-consistent in the hybrid from the ground state's magnetic order, with atoms held and without spin–orbit coupling. The less a crystal screens, the more exact exchange it needs. In our tests against 125 nonmagnetic solids' measured gaps, HSE06 was mostly nearer where PBE0 gave under 5 eV, which averaged 0.5 too wide. PBE0 was nearer above. Beyond 6.5 eV both fell short. The DFT code gives the levels and the moments, and our own scripts find the band edges among them."}, "notes": ["The DFT code calculated the crystal as relaxed in r²SCAN, with no atom moved, in r²SCANh, which has 10% exact exchange at every range, with the rest of exchange and correlation from r²SCAN."], "values": {"band_gap_by_r²SCANh_in_eV": 3.09}, "structure": {"cell": {"a": 5.438}, "sites": [["Ce", "4a", 0, 0, 0], ["O", "8c", 0.25, 0.25, 0.25]], "relaxed_in": "r²SCAN", "starting_structure": "a measured one from the Crystallography Open Database"}, "notes_on_the_results": {"notes": ["Band gap (r²SCANh): 3.09 eV, indirect, from a point near k = (0.53, 0.53, 0) to L. The least direct gap is 3.21 eV, at a point near k = (0.56, 0.56, 0). r²SCAN's own gap is 2.20 eV, and its least direct gap is 2.30 eV. Here k is in the reciprocal axes of the conventional cell."]}, "run_times": {"this_calculation": ["r²SCANh single point with band energies (3 atoms, 6×6×6 k-mesh, bands at 4 k-points): 80 s on 16 vCPUs (Intel Xeon)."]}}